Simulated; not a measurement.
{"formula": "C13H9Cl2N5", "space_group": "P-1", "property": "orbital make-up of the electronic states", "method": {"name": "r²SCAN+rVV10, with Löwdin's projections of the states", "program": "our DFT code", "known_error": "In our tests on 61 crystals, our DFT code and VASP agreed within 0.05 eV on a centre and 1 point on a share nine times in ten, but another choice of orbitals often changes a share by 10 to 60% of itself, and typically moves a centre by 0.1 eV, or by 0.3 for an early metal's d and 0.7 for a metal's p."}, "notes": ["Our DFT code projects the states on free atoms' orbitals, made orthogonal by Löwdin's method, and our own script averages over energy, so counts and shares are approximate.", "A shell's centre is the mean energy of the middle 80% of its filled states, over all its element's atoms, and its marks are the means around their 10% and 90% points. Its count includes its share of the bonds, so a formally empty shell has one too.", "What a shell has below the lowest energy that is counted, as in the 2s bands of N, O and F, is left out, so its count can be short.", "Energies are from the valence-band top, and states are counted down to −12 eV. A shell may have gaps between its marks, so its centre is a mean and needn't be a level. Weight in a distant band can pull a mark far out, and the centre too.", "The shares of the highest filled and the lowest empty state are means over any states that are degenerate with them. Those within 0.3 eV can differ, since a flatter band nearby can outweigh that state.", "The rest of the states lies in shells that aren't named, such as most elements' outer s, or in no orbital, as between the atoms.", "The remaining notes are on the crystal's structure and ground state.", "In a crystal of molecules, the gap in r²SCAN+rVV10 was typically 35 to 45% narrower than by G₀W₀ in our tests."], "structure": {"cell": {"a": 7.117, "b": 9.721, "c": 9.872, "alpha": 80.91, "beta": 69.21, "gamma": 78.13}, "sites": [["C", "2i", 0.0256, 0.3185, 0.122], ["C", "2i", 0.0345, 0.8129, 0.0414], ["C", "2i", 0.0904, 0.2109, 0.0304], ["C", "2i", 0.1228, 0.1188, 0.579], ["C", "2i", 0.1637, 0.5947, 0.8582], ["C", "2i", 0.1861, 0.9836, 0.634], ["C", "2i", 0.2227, 0.7274, 0.0227], ["C", "2i", 0.2212, 0.2291, 0.5765], ["C", "2i", 0.2864, 0.6192, 0.9323], ["C", "2i", 0.3447, 0.9576, 0.6905], ["C", "2i", 0.3801, 0.2039, 0.6325], ["C", "2i", 0.4177, 0.438, 0.6907], ["C", "2i", 0.4388, 0.0685, 0.6922], ["H", "2i", 0.016, 0.1025, 0.888], ["H", "2i", -0.0033, 0.1399, 0.5379], ["H", "2i", 0.1129, 0.8964, 0.6338], ["H", "2i", 0.111, 0.4492, 0.7499], ["H", "2i", 0.1771, 0.334, 0.5296], ["H", "2i", 0.2386, 0.1465, 0.0161], ["H", "2i", 0.3205, 0.7444, 0.0792], ["H", "2i", 0.394, 0.8526, 0.7344], ["H", "2i", 0.4327, 0.5528, 0.9172], ["N", "2i", 0.2223, 0.4824, 0.7715], ["N", "2i", 0.2634, 0.5788, 0.4262], ["N", "2i", 0.3125, 0.6911, 0.4477], ["N", "2i", 0.4248, 0.4952, 0.3416], ["N", "2i", 0.4842, 0.3148, 0.6279], ["Cl", "2i", 0.1808, 0.3491, 0.2116], ["Cl", "2i", 0.3744, 0.9619, 0.2276]], "relaxed_in": "r²SCAN+rVV10", "starting_structure": "a measured one from the Crystallography Open Database"}, "values": {"filled_shells": {"C 2p": {"electrons_per_atom": 2.7, "centre_eV": -5.02, "lower_mark_eV": -9.6, "upper_mark_eV": -1.2}, "H 1s": {"electrons_per_atom": 0.7, "centre_eV": -6.1, "lower_mark_eV": -9.9, "upper_mark_eV": -3.6}, "N 2p": {"electrons_per_atom": 3.0, "centre_eV": -4.71, "lower_mark_eV": -9.6, "upper_mark_eV": -1.3}, "Cl 3p": {"electrons_per_atom": 5.0, "centre_eV": -3.54, "lower_mark_eV": -6.8, "upper_mark_eV": -1.6}}, "shares_within_0.3_eV_of_the_valence_band_top_percent": {"C 2p": 47, "N 2p": 46, "Cl 3p": 5, "the rest": 2}, "shares_within_0.3_eV_of_the_conduction_band_bottom_percent": {"C 2p": 66, "N 2p": 26, "Cl 3p": 1, "H 1s": 1, "the rest": 7}, "shares_of_the_highest_filled_state_percent": {"C 2p": 51, "N 2p": 44, "Cl 3p": 3, "the rest": 2}, "shares_of_the_lowest_empty_state_percent": {"C 2p": 62, "N 2p": 29, "H 1s": 1, "Cl 3p": 1, "the rest": 7}}, "ground_state": {"method": "r²SCAN+rVV10", "program": "our DFT code", "energy_above_hull_meV_per_atom": 361, "magnetic_order": "none"}, "notes_on_the_results": {"notes": ["The remaining notes are on the crystal's structure and ground state.", "Its volume ends 7% smaller than in the measured structure from which it began. The calculation leaves out thermal and zero-point expansion."]}, "run_times": {"this_property": ["Our DFT code, r²SCAN+rVV10 single point with density of states (58 atoms, 36 k-points, 324-point k-mesh for the density of states): 2.1 min on 16 vCPUs (AMD EPYC)."]}}